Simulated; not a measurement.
{"formula": "CuAlGeSe4", "space_group": "I-4", "property": "band gap", "method": {"name": "HSE06, without phonons or spin–orbit coupling, but for the values that name the coupling", "program": "dft", "known_error": "In our tests on 80 compounds of Cu or Ag, HSE06 missed the measured gap by 0.35 eV on average, and was usually too narrow."}, "notes": ["Coordinates of k are in the reciprocal axes of the conventional cell."], "structure": {"cell": {"a": 5.526, "c": 10.735}, "sites": [["Cu", "2a", 0, 0, 0], ["Al", "2c", 0, 0.5, 0.25], ["Ge", "2b", 0, 0, 0.5], ["Se", "8g", 0.2359, 0.2582, 0.6312]], "relaxed_in": "r²SCAN", "starting_structure": "a calculated one from the Materials Project"}, "values": {"band_gap_eV": 2.06, "gap_type": "indirect", "valence_top_at": "Γ", "conduction_bottom_at": "zone-boundary point k = (0.5, 0.5, 0)", "least_direct_gap_eV": 2.09, "least_direct_gap_at": "Γ", "band_gap_with_spin_orbit_eV": 2.0}, "measured": ["Measured on CuAlGeSe4 (tetragonal): band gap 2.25 eV.", "Measured on CuAlGeSe4 (tetragonal): band gap 2.34 eV."], "ground_state": {"method": "r²SCAN", "program": "dft", "energy_above_hull_meV_per_atom": 0, "band_gap_eV": 1.34, "magnetic_order": "none"}, "notes_on_the_results": {"notes": ["The gap with spin–orbit coupling is HSE06's, less the 0.06 eV that the coupling takes from the gap in r²SCAN on this structure."]}, "run_times": {"this_property": ["HSE06 single point with band energies (7 atoms, 5×5×5 k-mesh, bands at 6 k-points): 35 s on 16 vCPUs (AMD EPYC).", "r²SCAN+SOC single point with band energies (7 atoms, 4×4×4 k-mesh, with a search for the band edges over many further k-points): 20 s on 16 vCPUs (AMD EPYC).", "Together these used 15 vCPU-minutes.", "Of these, the runs added for a study of the band edges with spin–orbit coupling (methods run: r²SCAN+SOC) used 5.3 vCPU-minutes.", "A calculation may also rest on runs that weren't added for it."]}}